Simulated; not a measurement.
{"formula": "CdGa4Sb4Se", "space_group": "R3m", "property": "point defect", "of": {"defect": "N on Se's site"}, "method": {"name": "HSE06 supercell at one k-point, with the atoms held where r²SCAN+rVV10 left them after a search in PBEsol, and corrected for its size", "program": "VASP 6.6.1, with our DFT code for the band gap and the permittivities, and pydefect 0.10.1 for the correction"}, "notes": ["Only the nearest neighbours are listed, so longer bonds may be left out.", "A shallow level's depth isn't the hybrid's own, since the model takes its mass and permittivity from the study in r²SCAN.", "The remaining notes are on the crystal's structure and ground state.", "The ground state's two gaps alone don't show whether spin–orbit coupling has inverted the bands.", "With spin–orbit coupling a gap in r²SCAN+rVV10 is usually too narrow, unless the bands are inverted, so it needn't be nearer the real one than the gap without."], "caution": "Some of these results are doubtful; see the notes after them.", "values": {"host_band_gap_eV": 0.8, "stable_charges": [0, -1], "transition_levels": [{"charges": "0/-1", "above_valence_band_eV": 0.03, "below_conduction_band_eV": 0.77, "kind": "shallow acceptor"}]}, "structure": {"cell": {"a": 4.312, "c": 53.007}, "sites": [["Cd", "3a", 0, 0, 0], ["Ga", "3a", 0, 0, 0.1981], ["Ga", "3a", 0, 0, 0.3986], ["Ga", "3a", 0, 0, 0.5979], ["Ga", "3a", 0, 0, 0.7982], ["Sb", "3a", 0, 0, 0.1481], ["Sb", "3a", 0, 0, 0.5479], ["Sb", "3a", 0, 0, 0.7481], ["Sb", "3a", 0, 0, 0.9478], ["Se", "3a", 0, 0, 0.3526]], "relaxed_in": "r²SCAN+rVV10", "starting_structure": "a calculated one, made by putting other elements into a structure from the Materials Project or the Crystallography Open Database and relaxing it with the learned potential PET-OMat"}, "ground_state": {"method": "r²SCAN+rVV10", "program": "our DFT code", "energy_above_hull_meV_per_atom": 7, "magnetic_order": "none"}, "notes_on_the_results": {"notes": ["Charges from +1 to −1 were calculated, in a supercell of 70 atoms whose images lie 11.4 Å apart. There, at one mean-value k-point, away from Γ, VASP relaxed ten defect structures with PBEsol, and then, with r²SCAN+rVV10, the best at each charge that the defect held. A relaxation stops, often at its first step in the second functional, once it is predicted to gain under 4 meV more in the first or 8 meV in the second, and that gain is counted. One that runs out of steps may have up to 50 meV left. The size correction (after Kumagai and Oba) uses a static permittivity of 13.3, from our DFT code's perturbation theory with r²SCAN. That functional gives this crystal a direct gap of only 0.47 eV, so the permittivity is a rough one, from a coarse k-mesh that avoids the points of high symmetry.", "VASP then ran HSE06 on two of the defect's structures and on the perfect cell, with the atoms held. Those are the states that were stable in r²SCAN or might become so, and the hybrid hasn't tested any other charge. The valence-band top is the perfect cell's highest level, moved by r²SCAN's step from its k-point to the true top, and the gap of 0.8 eV is HSE06's by our DFT code. These values leave out spin–orbit coupling, which narrows the ground state's gap by 0.21 eV.", "As the Fermi level rises through the gap, the defect's charge goes from 0 to −1. (0/−1) is shallow: no deeper state of its hole was found, and a hydrogen-like model with a calculated band mass of 0.35 free-electron masses binds it by roughly 0.026 eV. No positive state was found to be stable in the gap.", "Counting from the valence-band top, the study from r²SCAN+rVV10's energies, in the same gap, has (0/−1) shallow, about 0.026 eV from the valence-band top by a hydrogen-like model.", "At a charge of −1, it has 1 Ga at 1.91 Å and 3 Cd at 2.23 Å, where Se had 1 Ga at 2.44 Å and 3 Cd at 2.69 Å.", "In HSE06 some of the charge is in a band at a charge of 0, so that state is left out.", "These further numbers aren't settled. A state at a charge of 0 isn't counted, since some of the charge is in a band. If it is counted, then by HSE06's own states, at 0 and −1, (0/−1) lies 0.09 eV inside the valence band. The energy of so spread a hole depends on the cell. At its one k-point, the perfect crystal's highest filled level lies 0.28 eV below the valence-band top, and the hole gains up to 0.07 eV by exchange with itself.", "The remaining notes are on the crystal's structure and ground state.", "In r²SCAN+rVV10, a gap as narrow as this crystal's is often half the real one, or less."], "on_the_method": {"known_error": "Only two deep acceptors' levels were checked, which were 0.06 and 0.13 eV deeper than measured."}}, "run_times": {"this_property": ["Our DFT code, r²SCAN single point, 2 runs (10 atoms): 5 s (49 k-points) and 10 s (169 k-points) on 4 vCPUs (AMD EPYC 9R45).", "Our DFT code, r²SCAN single point with band energies, 2 runs (10 atoms, 100 k-points): 11 s (bands at 20 k-points) and 19 s (bands at 55 k-points) on 4 vCPUs.", "Our DFT code, HSE06 single point with band energies (10 atoms, 64 k-points, bands at 3 k-points): 2.7 min on 16 vCPUs (AMD EPYC).", "Our DFT code, r²SCAN single point with band energies (10 atoms, 100 k-points, bands at 4 k-points): 11 s on 4 vCPUs (AMD EPYC).", "Our DFT code, r²SCAN DFPT permittivity and Born charges with their ground state (10 atoms, 25 k-points): 5.5 min on 4 vCPUs (AMD EPYC).", "Our DFT code, r²SCAN DFPT Γ-point phonons with their ground state (10 atoms, 25 k-points): 6.0 min on 16 vCPUs (AMD EPYC).", "pydefect, finite-size charge corrections, 10 runs: 2 to 3 s each on 4 vCPUs, summing to 29 s.", "Its runs, timed or not, include those on the perfect crystal, and the semilocal search for the defect's structures."]}}